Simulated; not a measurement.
{"formula": "K3Na3PbI8", "space_group": "R-3m", "property": "orbital make-up of the electronic states", "method": {"name": "r²SCAN+rVV10, with Löwdin's projections of the states", "program": "our DFT code", "known_error": "In our tests on 61 crystals, our DFT code and VASP agreed within 0.05 eV on a centre and 1 point on a share nine times in ten, but another choice of orbitals often changes a share by 10 to 60% of itself, and typically moves a centre by 0.1 eV, or by 0.3 for an early metal's d and 0.7 for a metal's p."}, "notes": ["Our DFT code projects the states on free atoms' orbitals, made orthogonal by Löwdin's method, and our own script averages over energy, so counts and shares are approximate.", "A shell's centre is the mean energy of the middle 80% of its filled states, over all its element's atoms, and its marks are the means around their 10% and 90% points. Its count includes its share of the bonds, so a formally empty shell has one too.", "Energies are from the valence-band top, and states are counted down to −17 eV. A shell may have gaps between its marks, so its centre is a mean and needn't be a level. Weight in a distant band can pull a mark far out, and the centre too.", "The shares of the highest filled and the lowest empty state are means over any states that are degenerate with them. Those within 0.3 eV can differ, since a flatter band nearby can outweigh that state.", "The rest of the states lies in shells that aren't named, such as most elements' outer s, or in no orbital, as between the atoms. Most metals' empty p shells aren't projected on, so their neighbours' counts and shares take in part of that weight.", "These states are calculated without spin–orbit coupling, which would split I 5p and Pb 6p.", "The remaining notes are on the crystal's structure and ground state.", "Without spin–orbit coupling, the gap in r²SCAN+rVV10 of a halide of Tl or Pb is typically about 10% too narrow.", "With spin–orbit coupling a gap in r²SCAN+rVV10 is usually too narrow, so it needn't be nearer the real one than the gap without."], "structure": {"cell": {"a": 9.291, "c": 23.872}, "sites": [["K", "9d", 0.5, 0, 0.5], ["Na", "9e", 0.5, 0, 0], ["Pb", "3a", 0, 0, 0], ["I", "6c", 0, 0, 0.2583], ["I", "18h", 0.1681, 0.8319, 0.0754]], "relaxed_in": "r²SCAN+rVV10", "starting_structure": "a calculated one from the Alexandria database"}, "values": {"filled_shells": {"K 3p": {"electrons_per_atom": 6.0, "centre_eV": -12.78, "lower_mark_eV": -12.8, "upper_mark_eV": -12.6}, "Pb 6s": {"electrons_per_atom": 2.0, "centre_eV": -6.63, "lower_mark_eV": -8.0, "upper_mark_eV": -1.5}, "Pb 6p": {"electrons_per_atom": 1.6, "centre_eV": null, "lower_mark_eV": null, "upper_mark_eV": -1.4}, "I 5p": {"electrons_per_atom": 5.6, "centre_eV": -1.16, "lower_mark_eV": -2.1, "upper_mark_eV": -0.6}}, "shares_within_0.3_eV_of_the_valence_band_top_percent": {"I 5p": 85, "Pb 6s": 14, "the rest": 1}, "shares_within_0.3_eV_of_the_conduction_band_bottom_percent": {"Pb 6p": 64, "I 5p": 20, "the rest": 16}, "shares_of_the_highest_filled_state_percent": {"I 5p": 85, "Pb 6s": 14, "the rest": 1}, "shares_of_the_lowest_empty_state_percent": {"Pb 6p": 64, "I 5p": 18, "the rest": 18}}, "ground_state": {"method": "r²SCAN+rVV10", "program": "our DFT code", "energy_above_hull_meV_per_atom": 9, "magnetic_order": "none"}, "notes_on_the_results": {"notes": ["Part of Pb 6p lies far down, among the s bands, which pull its lower mark down to −10.0 eV, and can pull its centre too, which comes out at −2.70 eV, so neither is given as a value.", "The highest energy at which K 3p holds most of the states is −12.69 eV, and the next band begins 0.95 eV above that."]}, "run_times": {"this_property": ["Our DFT code, r²SCAN+rVV10 single point with density of states (15 atoms, 4×4×4 k-mesh, 8×8×8 k-mesh for the density of states): 42 s on 16 vCPUs (Intel Xeon)."]}}